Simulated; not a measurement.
{"material": "P4/nmm ZrSiS(001) on P4₂/nmc Nb₄O₅(100)", "family": "joints between two conductors", "design": {"substrate": "Nb4O5", "film": "ZrSiS", "fit": 1}, "method": "One abrupt interface between two stoichiometric slabs in vacuum, at 0 K, with the film strained to the substrate. Indices are on the axes of each space group's standard setting. Each crystal was relaxed beforehand in r²SCAN+rVV10 in VASP. The learned potential PET-MAD ranked its faces and endings, and with D3 chose the arrangement, and but for magnetic metals and some other magnets set the film's thinning and inner displacements and each slab's far face, which DFT holds as they are. r²SCAN+rVV10 in our DFT code (PAW, 480 eV, dipole correction) relaxed up to 6 Å on each side of the interface, and the same atoms of each slab alone, for up to three pairs of endings. The values are those of the pair with the highest work of separation less the cost of its two cuts, which is the potential's less what the bare slabs gain in DFT.", "check_against_measurements": {"summary": "The works were compared with published values for 30 pairs. The 6 pairs of solid elements, whose values rest on estimated surface energies, were 0.27 J/m² off (root mean square), but the 24 of a metal on a carbide, nitride or boride, mostly measured as liquid drops and then raised by 28% (the median by which the solid metals' calculated surface energies exceed their liquids' measured surface tensions), were 1.3 J/m² too high on average, and their differences hardly beat predicting none (1.15 against 1.26 J/m²). The work functions of 41 faces, nearly all of elements, were 0.31 eV off, and 0.11 eV too low on average. Works between other compounds, and the distance, are unchecked. About a fifth of the library was added after this comparison: most of its magnets, ordered alloys and semimetals, every crystal of over 24 atoms, and those with Pr, Nd or a noble gas.", "properties": {"work of separation": {"bar": "missed, with an error in a change of 1.18 J/m², against a bar of 0.45 and 1.44 for predicting no change", "least_change_taken_as_resolved": "1.45 J/m²"}, "contact potential": {"bar": "missed, with an error in a change of 0.41 eV, against a bar of 0.30 and 0.82 for predicting no change", "least_change_taken_as_resolved": "0.45 eV"}}}, "warnings": ["Nothing tests how far the two crystals would react in time, or whether this interface could be grown. Other faces, endings or oxygen contents can give very different values."], "caution": "Some of these results are doubtful; see the notes after them.", "substrate": {"formula": "Nb4O5", "space_group": "P4_2/nmc", "lattice_lengths_A": [6.645, 6.645, 4.8], "face": "(100)", "cells_in_the_ending": 1, "outer_planes_before_relaxing": "Nb₂O, NbO₂ at 1.4 Å, NbO₂ at 1.9 Å", "on_the_relaxed_bare_face": "each element's outermost atom lies at a depth of 0.0 Å for O and 1.1 Å for Nb", "bare_work_function_eV": 4.24}, "film": {"formula": "ZrSiS", "space_group": "P4/nmm", "lattice_lengths_A": [3.544, 3.544, 8.116], "face": "(001)", "cells_in_the_ending": 1, "outer_planes_before_relaxing": "S, Zr at 0.9 Å", "on_the_relaxed_bare_face": "each element's outermost atom lies at a depth of 0.0 Å for S, 1.0 Å for Zr and 3.2 Å for Si", "note": "The lattice lengths are the unstrained crystal's, and the bare levels the strained film's.", "bare_work_function_eV": 4.82}, "fit": "8 cells of ZrSiS(001) on 3 of Nb₄O₅(100), with [110] along [001], in 95.7 Å² and 204 atoms; the film is strained by −0.6% and −4.2% in the plane and +2.5% along its normal", "values": {"work_of_separation_J_per_m2": 1.66, "shortest_distance_across_A": 2.3, "contact_potential_eV": 0.58}, "standard_errors": {}, "definitions": {"work_of_separation_J_per_m2": "The energy to part the interface into two relaxed slabs, with the film still strained.", "shortest_distance_across_A": "The shortest distance between an atom of the substrate and one of the film.", "contact_potential_eV": "The film's work function less the substrate's, on the bare faces that join."}, "search": ["the learned potential PET-MAD, with D3's dispersion, relaxed 30 placings of 3 pairs of endings, and has a work of separation of 1.97 J/m² for this one", "Nb₄O₅ ends, before relaxing and in one cell of its face, in Nb₂O, NbO₂ at 1.4 Å, NbO₂ at 1.9 Å", "ZrSiS ends, before relaxing and in one cell of its face, in S, Zr at 0.9 Å"], "other_endings": ["in the same DFT with Nb₄O₅ ending in NbO₂, NbO₂ at 0.6 Å, Nb₂O at 2.0 Å, which ranks 1.00 J/m² behind: contact potential +1.49 eV and work of separation 0.76 J/m², with a bare work function of 3.33 eV for Nb₄O₅ and S–Nb nearest across (its joined cell's furthest atom, of O, moved 0.23 Å)", "in the same DFT with Nb₄O₅ ending in NbO₂, Nb₂O at 1.4 Å, NbO₂ at 2.8 Å, which ranks 1.23 J/m² behind: contact potential +0.73 eV and work of separation 0.60 J/m², with a bare work function of 4.10 eV for Nb₄O₅ and S–Nb nearest across (its joined cell's furthest atom, of O, moved 0.53 Å)"], "bonding": "shortest distance across 2.30 Å (Zr–O, the film's atom first); contacts within 1.17 times their covalent radii and 0.7 Å of both atoms' shortest: Zr–O 1.0 per nm² at 2.30 Å, S–Nb 14.6 per nm² at 2.44–2.82 Å", "structure": {"cell_A": [[4.8, 0.0, 0.0], [0.0, 19.934, 0.0], [0.0, 0.0, 43.2]], "symbols": "Nb O O O O Nb Nb Nb O Nb O O O O Nb Nb Nb O Nb O O O O Nb Nb Nb O Nb O O O O Nb Nb Nb O Nb O O O O Nb Nb Nb O Nb O O O O Nb Nb Nb O Nb O O O O Nb Nb Nb O Nb O O O O Nb Nb Nb O Nb O O O O Nb Nb Nb O Nb O O O O Nb Nb Nb O Nb O O O O Nb Nb Nb O Nb O O O O Nb Nb Nb O S Zr Si Si Zr S S Zr Si Si Zr S S Zr Si Si Zr S S Zr Si Si Zr S S Zr Si Si Zr S S Zr Si Si Zr S S Zr Si Si Zr S S Zr Si Si Zr S S Zr Si Si Zr S S Zr Si Si Zr S S Zr Si Si Zr S S Zr Si Si Zr S S Zr Si Si Zr S S Zr Si Si Zr S S Zr Si Si Zr S S Zr Si Si Zr S", "substrate_atoms": 108, "positions_from_the_learned_potential_A": [[3.83, 3.32, 7.8], [4.72, 1.56, 7.48], [4.73, 5.09, 7.47], [2.4, 1.93, 7.94], [2.4, 4.71, 7.95], [3.42, 0.0, 8.07], [1.03, 5.3, 9.29], [1.03, 1.34, 9.29], [0.03, 3.32, 9.42], [3.41, 0.0, 10.69], [2.41, 1.88, 10.77], [2.41, 4.76, 10.77], [0.01, 1.43, 11.23], [0.01, 5.21, 11.23], [3.79, 3.32, 11.37], [1.42, 4.68, 12.66], [1.42, 1.96, 12.66], [2.4, 0.0, 12.66], [3.82, 3.32, 14.02], [0.0, 1.42, 14.08], [0.0, 5.23, 14.08], [2.4, 1.9, 14.54], [2.4, 4.75, 14.55], [3.38, 19.93, 14.61], [1.0, 5.29, 15.96], [0.99, 1.38, 15.98], [4.72, 3.34, 16.08], [3.43, 0.04, 17.35], [2.48, 2.02, 17.26], [2.5, 4.74, 17.26], [0.03, 1.47, 17.91], [4.8, 5.23, 17.92], [3.9, 3.35, 18.03], [1.6, 5.14, 19.11], [1.62, 2.14, 19.19], [2.1, 0.13, 18.91], [3.83, 9.97, 7.8], [4.72, 8.2, 7.48], [4.73, 11.73, 7.47], [2.4, 8.58, 7.94], [2.4, 11.35, 7.95], [3.42, 6.64, 8.07], [1.03, 11.95, 9.29], [1.03, 7.98, 9.29], [0.03, 9.96, 9.42], [3.41, 6.65, 10.69], [2.41, 8.53, 10.77], [2.41, 11.41, 10.77], [0.01, 8.08, 11.23], [0.01, 11.86, 11.23], [3.79, 9.97, 11.37], [1.42, 11.33, 12.66], [1.42, 8.61, 12.66], [2.4, 6.64, 12.66], [3.82, 9.97, 14.02], [0.0, 8.06, 14.08], [0.0, 11.87, 14.08], [2.4, 8.54, 14.55], [2.4, 11.39, 14.54], [3.37, 6.64, 14.56], [0.99, 11.9, 15.98], [0.99, 8.0, 15.96], [4.72, 9.95, 16.08], [3.37, 6.65, 17.34], [2.49, 8.55, 17.26], [2.48, 11.26, 17.26], [0.0, 8.06, 17.92], [0.03, 11.81, 17.91], [3.89, 9.94, 18.03], [1.61, 11.15, 19.18], [1.6, 8.15, 19.11], [2.95, 6.65, 19.6], [3.83, 16.61, 7.8], [4.72, 14.85, 7.48], [4.73, 18.38, 7.47], [2.4, 15.22, 7.94], [2.4, 18.0, 7.95], [3.42, 13.29, 8.07], [1.03, 18.59, 9.29], [1.03, 14.63, 9.29], [0.03, 16.61, 9.42], [3.41, 13.29, 10.69], [2.41, 15.17, 10.77], [2.41, 18.05, 10.77], [0.01, 14.72, 11.23], [0.01, 18.5, 11.23], [3.79, 16.61, 11.37], [1.42, 17.97, 12.66], [1.42, 15.25, 12.66], [2.4, 13.29, 12.66], [3.82, 16.61, 14.02], [0.0, 14.71, 14.08], [0.0, 18.52, 14.08], [2.4, 15.18, 14.56], [2.4, 18.04, 14.56], [3.38, 13.29, 14.61], [0.99, 18.56, 15.99], [0.98, 14.66, 15.99], [4.68, 16.61, 16.08], [3.43, 13.25, 17.35], [2.49, 15.2, 17.3], [2.49, 18.02, 17.3], [0.03, 14.72, 17.97], [0.03, 18.5, 17.97], [3.87, 16.61, 18.05], [1.67, 18.09, 19.25], [1.66, 15.13, 19.25], [2.1, 13.15, 18.91], [0.46, 19.1, 35.73], [0.46, 16.61, 34.72], [4.06, 17.86, 32.54], [1.66, 17.86, 32.54], [0.46, 19.1, 30.36], [0.46, 16.61, 29.43], [0.46, 19.1, 27.38], [0.46, 16.61, 26.44], [4.05, 17.84, 24.31], [1.65, 17.85, 24.32], [0.45, 19.03, 22.2], [0.4, 16.61, 20.93], [0.46, 4.15, 35.73], [0.46, 1.66, 34.72], [4.06, 2.91, 32.54], [1.66, 2.9, 32.54], [0.46, 4.15, 30.36], [0.46, 1.66, 29.43], [0.46, 4.15, 27.38], [0.46, 1.66, 26.44], [4.06, 2.9, 24.24], [1.66, 2.9, 24.25], [0.5, 4.05, 21.96], [0.42, 1.5, 21.21], [2.86, 1.66, 35.73], [2.86, 19.1, 34.72], [1.66, 0.41, 32.54], [4.06, 0.41, 32.54], [2.86, 1.66, 30.36], [2.86, 19.1, 29.43], [2.86, 1.66, 27.38], [2.86, 19.1, 26.44], [1.65, 0.4, 24.31], [4.05, 0.4, 24.3], [2.83, 1.57, 22.15], [2.85, 18.98, 21.25], [0.46, 9.14, 35.73], [0.46, 6.64, 34.72], [4.06, 7.89, 32.54], [1.66, 7.89, 32.54], [0.46, 9.13, 30.36], [0.46, 6.64, 29.43], [0.46, 9.14, 27.38], [0.46, 6.64, 26.44], [4.07, 7.9, 24.16], [1.67, 7.9, 24.17], [0.5, 9.24, 21.96], [0.5, 6.64, 20.97], [2.86, 6.64, 35.73], [2.86, 4.15, 34.72], [1.66, 5.4, 32.54], [4.06, 5.4, 32.54], [2.86, 6.64, 30.36], [2.86, 4.15, 29.43], [2.86, 6.65, 27.38], [2.86, 4.15, 26.44], [1.67, 5.39, 24.17], [4.07, 5.39, 24.16], [2.89, 6.65, 21.92], [2.94, 3.77, 20.73], [0.46, 14.12, 35.73], [0.46, 11.63, 34.72], [4.06, 12.87, 32.54], [1.66, 12.87, 32.54], [0.46, 14.12, 30.36], [0.46, 11.63, 29.43], [0.46, 14.12, 27.38], [0.46, 11.63, 26.44], [4.05, 12.89, 24.3], [1.65, 12.89, 24.31], [0.45, 14.19, 22.2], [0.42, 11.79, 21.21], [2.86, 11.63, 35.73], [2.86, 9.14, 34.72], [1.66, 10.38, 32.54], [4.06, 10.38, 32.54], [2.86, 11.63, 30.36], [2.86, 9.14, 29.43], [2.86, 11.63, 27.38], [2.86, 9.14, 26.44], [1.66, 10.39, 24.25], [4.06, 10.39, 24.24], [2.82, 11.72, 22.15], [2.94, 9.52, 20.73], [2.86, 16.61, 35.73], [2.86, 14.12, 34.72], [1.66, 15.36, 32.54], [4.06, 15.36, 32.54], [2.86, 16.61, 30.36], [2.86, 14.12, 29.43], [2.86, 16.61, 27.38], [2.86, 14.12, 26.44], [1.65, 15.38, 24.32], [4.05, 15.38, 24.31], [2.81, 16.61, 22.15], [2.85, 14.24, 21.24]], "relaxed_positions_A": [[3.83, 3.32, 7.8], [4.72, 1.56, 7.48], [4.73, 5.09, 7.47], [2.4, 1.93, 7.94], [2.4, 4.71, 7.95], [3.42, 0.0, 8.07], [1.03, 5.3, 9.29], [1.03, 1.34, 9.29], [0.03, 3.32, 9.42], [3.41, 0.0, 10.69], [2.41, 1.88, 10.77], [2.41, 4.76, 10.77], [0.01, 1.43, 11.23], [0.01, 5.21, 11.23], [3.79, 3.32, 11.37], [1.42, 4.68, 12.66], [1.42, 1.96, 12.66], [2.4, 0.0, 12.66], [3.82, 3.32, 14.02], [0.0, 1.42, 14.08], [0.0, 5.23, 14.08], [2.41, 1.9, 14.55], [2.4, 4.75, 14.56], [3.38, 19.94, 14.62], [1.0, 5.3, 15.96], [1.0, 1.4, 15.99], [4.75, 3.34, 16.07], [3.53, 0.04, 17.36], [2.51, 2.03, 17.25], [2.52, 4.77, 17.27], [0.07, 1.49, 17.95], [4.83, 5.26, 17.92], [3.87, 3.38, 18.05], [1.63, 5.14, 19.1], [1.67, 2.12, 19.19], [2.2, 0.14, 18.9], [3.83, 9.97, 7.8], [4.72, 8.2, 7.48], [4.73, 11.73, 7.47], [2.4, 8.58, 7.94], [2.4, 11.35, 7.95], [3.42, 6.64, 8.07], [1.03, 11.95, 9.29], [1.03, 7.98, 9.29], [0.03, 9.96, 9.42], [3.41, 6.65, 10.69], [2.41, 8.53, 10.77], [2.41, 11.41, 10.77], [0.01, 8.08, 11.23], [0.01, 11.86, 11.23], [3.79, 9.97, 11.37], [1.42, 11.33, 12.66], [1.42, 8.61, 12.66], [2.4, 6.64, 12.66], [3.82, 9.97, 14.02], [0.0, 8.06, 14.08], [0.0, 11.87, 14.08], [2.4, 8.54, 14.56], [2.41, 11.39, 14.55], [3.38, 6.64, 14.57], [1.0, 11.89, 15.99], [1.0, 7.99, 15.96], [4.75, 9.95, 16.07], [3.44, 6.64, 17.27], [2.51, 8.52, 17.27], [2.51, 11.26, 17.26], [0.03, 8.03, 17.92], [0.07, 11.8, 17.95], [3.87, 9.91, 18.05], [1.67, 11.17, 19.19], [1.63, 8.15, 19.1], [2.92, 6.64, 19.69], [3.83, 16.61, 7.8], [4.72, 14.85, 7.48], [4.73, 18.38, 7.47], [2.4, 15.22, 7.94], [2.4, 18.0, 7.95], [3.42, 13.29, 8.07], [1.03, 18.59, 9.29], [1.03, 14.63, 9.29], [0.03, 16.61, 9.42], [3.41, 13.29, 10.69], [2.41, 15.17, 10.77], [2.41, 18.05, 10.77], [0.01, 14.72, 11.23], [0.01, 18.5, 11.23], [3.79, 16.61, 11.37], [1.42, 17.97, 12.66], [1.42, 15.25, 12.66], [2.4, 13.29, 12.66], [3.82, 16.61, 14.02], [0.0, 14.71, 14.08], [0.0, 18.52, 14.08], [2.4, 15.18, 14.57], [2.4, 18.04, 14.57], [3.38, 13.29, 14.62], [1.0, 18.57, 16.0], [1.0, 14.66, 16.0], [4.76, 16.61, 16.07], [3.53, 13.25, 17.36], [2.52, 15.2, 17.29], [2.52, 18.02, 17.29], [0.1, 14.73, 17.98], [0.1, 18.49, 17.98], [3.88, 16.61, 18.05], [1.76, 18.1, 19.26], [1.77, 15.12, 19.26], [2.2, 13.15, 18.9], [0.47, 19.1, 35.81], [0.47, 16.61, 34.8], [4.08, 17.86, 32.62], [1.68, 17.86, 32.62], [0.48, 19.1, 30.44], [0.48, 16.61, 29.5], [0.47, 19.1, 27.45], [0.47, 16.61, 26.52], [4.07, 17.84, 24.36], [1.66, 17.84, 24.37], [0.46, 19.03, 22.23], [0.43, 16.61, 20.92], [0.47, 4.15, 35.81], [0.47, 1.66, 34.8], [4.08, 2.91, 32.62], [1.68, 2.9, 32.62], [0.48, 4.15, 30.44], [0.48, 1.66, 29.5], [0.47, 4.15, 27.45], [0.47, 1.66, 26.52], [4.08, 2.91, 24.29], [1.68, 2.91, 24.3], [0.53, 4.04, 22.03], [0.46, 1.53, 21.23], [2.87, 1.66, 35.81], [2.87, 19.1, 34.8], [1.68, 0.41, 32.62], [4.08, 0.41, 32.62], [2.88, 1.66, 30.44], [2.88, 19.1, 29.5], [2.87, 1.66, 27.45], [2.87, 19.1, 26.52], [1.67, 0.4, 24.36], [4.07, 0.4, 24.36], [2.85, 1.58, 22.2], [2.85, 18.98, 21.27], [0.47, 9.14, 35.81], [0.47, 6.64, 34.8], [4.08, 7.89, 32.62], [1.68, 7.89, 32.62], [0.48, 9.13, 30.44], [0.48, 6.64, 29.5], [0.47, 9.14, 27.45], [0.47, 6.64, 26.52], [4.09, 7.9, 24.23], [1.69, 7.9, 24.23], [0.53, 9.25, 22.03], [0.51, 6.65, 21.04], [2.87, 6.64, 35.81], [2.87, 4.15, 34.8], [1.68, 5.4, 32.62], [4.08, 5.4, 32.62], [2.88, 6.64, 30.44], [2.88, 4.15, 29.5], [2.87, 6.65, 27.45], [2.87, 4.15, 26.52], [1.69, 5.39, 24.23], [4.09, 5.39, 24.23], [2.91, 6.64, 21.99], [3.01, 3.73, 20.71], [0.47, 14.12, 35.81], [0.47, 11.63, 34.8], [4.08, 12.87, 32.62], [1.68, 12.87, 32.62], [0.48, 14.12, 30.44], [0.48, 11.63, 29.5], [0.47, 14.12, 27.45], [0.47, 11.63, 26.52], [4.07, 12.89, 24.36], [1.67, 12.89, 24.36], [0.46, 14.19, 22.23], [0.46, 11.76, 21.23], [2.87, 11.63, 35.81], [2.87, 9.14, 34.8], [1.68, 10.38, 32.62], [4.08, 10.38, 32.62], [2.88, 11.63, 30.44], [2.88, 9.14, 29.5], [2.87, 11.63, 27.45], [2.87, 9.14, 26.52], [1.68, 10.38, 24.3], [4.08, 10.38, 24.29], [2.85, 11.71, 22.2], [3.01, 9.56, 20.7], [2.87, 16.61, 35.81], [2.87, 14.12, 34.8], [1.68, 15.36, 32.62], [4.08, 15.36, 32.62], [2.88, 16.61, 30.44], [2.88, 14.12, 29.5], [2.87, 16.61, 27.45], [2.87, 14.12, 26.52], [1.66, 15.38, 24.37], [4.07, 15.38, 24.36], [2.83, 16.61, 22.18], [2.85, 14.24, 21.27]], "largest_force_eV_per_A": 0.079}, "notes_on_the_results": {"warnings": ["ZrSiS has few states at its Fermi level, which its faces, strain or doping can therefore move, and it's calculated without spin–orbit coupling.", "Alone, the slab of Nb₄O₅ has rearranged, moving an atom of O by 1.3 Å. Its bare levels are that slab's, and the work is measured against it."]}, "run_times": ["structure search with the learned potential PET-MAD and D3 (204 atoms): 356 s on 16 vCPUs (AMD EPYC).", "r²SCAN+rVV10 relaxation of a slab in our DFT code, 7 runs (96 to 204 atoms): 94 to 1,685 s each on 16 vCPUs (AMD EPYC, Intel Xeon).", "r²SCAN+rVV10 single point of a slab in our DFT code, 3 runs (204 atoms): 240 to 437 s each on 60 vCPUs (AMD EPYC).", "r²SCAN+rVV10 single point of a slab in our DFT code, 4 runs (96 to 108 atoms): 104 to 176 s each on 16 vCPUs (AMD EPYC, Intel Xeon)."]}